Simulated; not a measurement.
{"formula": "LaY7O12", "space_group": "I2_12_12_1", "property": "piezoelectric response", "method": {"name": "r²SCAN, from the Berry phases and stresses of strained cells, the Born charges and the vibrations at Γ, at 0 K", "program": "dft", "known_error": "In our tests of r²SCAN on three crystals like wurtzite, d₃₃ was 2 to 20% from the measured one, and a soft crystal's coefficients, or those whose electrons' and atoms' parts largely cancel, can be much further off."}, "notes": ["The coefficients are the independent ones of one domain, in Voigt's notation, with x along a and y in the plane of a and b. e is for a held strain, and d for a free crystal.", "The remaining notes are on the crystal's structure and ground state.", "The gap in r²SCAN is typically 20 to 30% too narrow, by our tests."], "caution": "Some of these results are doubtful; see the notes after them.", "structure": {"cell": {"a": 10.697, "b": 10.707, "c": 10.721}, "sites": [["La", "4c", 0, 0.25, 0.2214], ["Y", "4a", 0.2852, 0, 0.25], ["Y", "4a", 0.7786, 0, 0.25], ["Y", "4b", 0.25, 0.214, 0], ["Y", "4b", 0.25, 0.7178, 0], ["Y", "4c", 0, 0.25, 0.7172], ["Y", "8d", 0.0025, 0.4989, 0.9955], ["O", "8d", 0.0977, 0.141, 0.869], ["O", "8d", 0.104, 0.3658, 0.3765], ["O", "8d", 0.1289, 0.4001, 0.6432], ["O", "8d", 0.1335, 0.0897, 0.134], ["O", "8d", 0.1394, 0.1305, 0.5988], ["O", "8d", 0.146, 0.3711, 0.0971]], "relaxed_in": "r²SCAN", "starting_structure": "a guess, made by putting other elements into another crystal's structure, and relaxing or resizing it with learned potentials"}, "values": {"largest_longitudinal_e_C_per_m2": 0.07, "largest_longitudinal_d_pC_per_N": 0.5, "largest_shear_d_pC_per_N": 1.0, "size_of_hydrostatic_d_pC_per_N": 0.0, "largest_longitudinal_g_mV_m_per_N": 4.2, "largest_thickness_coupling_k2_percent": 0.0, "largest_shear_thickness_coupling_k2_percent": 0.1, "largest_clamped_film_e31f_C_per_m2": 0.07, "largest_harvesting_figure_GPa": 0.0, "e_C_per_m2": {"e14": 0.07, "e25": 0.06, "e36": 0.05}, "d_pC_per_N": {"d14": 1.1, "d25": 0.8, "d36": 0.7}, "elastic_constants_GPa": {"C11": 212, "C12": 109, "C13": 110, "C22": 211, "C23": 110, "C33": 215, "C44": 67.1, "C55": 69.8, "C66": 70.3}}, "ground_state": {"method": "r²SCAN", "program": "dft", "energy_above_hull_meV_per_atom": 13, "magnetic_order": "none"}, "notes_on_the_results": {"notes": ["The longitudinal e is largest in size along (x, y, z) = (0.58, 0.58, 0.58), at +0.07 C/m². Of that, −0.03 comes from the electrons with the atoms held, and +0.10 from the atoms' shifts, to which the vibration at 301 cm⁻¹ (92% O, by kinetic energy) gives +0.05.", "A plate's most nearly longitudinal thickness vibration has a coupling k² of under 0.1%, however the plate is cut. A shear thickness vibration's k² is up to 0.1%, with the normal along (x, y, z) = (0.71, 0.71, 0.00). Its motion is along (x, y, z) = (0.00, 0.00, 1.00), with an e of 0.06 C/m² in size and a stiffness at zero field of 68.4 GPa. The static permittivity along that normal is 13.4.", "In a film that its substrate holds in the plane, the transverse coefficient e₃₁,f, which is the charge on its faces for a stretch in the plane, is up to 0.07 C/m² in size, with the film's normal along (x, y, z) = (0.74, 0.48, 0.48). With that normal, e₃₁,f is −0.07 C/m² for a stretch along (x, y, z) = (−0.03, −0.69, 0.73), against −0.03 for one across that. Of the −0.07, +0.02 comes from the electrons with the atoms held, and −0.09 from the atoms' shifts, which follow the vibration at 299 cm⁻¹ (88% O and 11% Y, by kinetic energy). The harvesting figure e₃₁,f²/ε is under 0.1 GPa.", "In size, the largest longitudinal d is 0.5 pC/N, along (x, y, z) = (0.58, 0.58, 0.58). The largest voltage coefficient g of a plate with electrodes on its faces, which is d over the free crystal's permittivity, both along its normal, is 4.2 mV m/N, along (x, y, z) = (0.58, 0.58, 0.58). The largest shear coefficient of any cut is 1.0 pC/N in size, with the field along a, and the shear in the plane normal to the field. The crystal isn't polar, so an equal pressure on all sides gives no polarisation.", "No total e here reaches 0.1 C/m², and two programs' values can differ by 0.02 C/m², so e and the figures that follow from it are rough."]}, "run_times": {"this_property": ["r²SCAN DFPT Γ-point phonons, permittivity and Born charges with their ground state (40 atoms, 3×3×3 k-mesh, further k-points of its own for the field's response): 5.1 min on 16 vCPUs (AMD EPYC).", "r²SCAN single point with Berry-phase polarisation (40 atoms, 3×3×3 k-mesh): 5.3 min on 4 vCPUs (AMD EPYC).", "r²SCAN single point with Berry-phase polarisation, 6 runs (40 atoms, 3×3×3 k-mesh): 1.9 to 2.3 min each on 16 vCPUs (AMD EPYC), summing to 12 min.", "Together these used 5.0 vCPU-hours."]}}